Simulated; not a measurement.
{"formula": "NaBiCl4", "space_group": "C2/c", "property": "Bader charges", "method": {"name": "r²SCAN+rVV10, with Bader's analysis of the density", "program": "our DFT code", "known_error": "In our tests on over 100 crystals, our DFT code's and VASP's mean charges of an element differed by 0.01 e in the median, and by about 0.3 e at most, in perchlorates, where our DFT code's match a calculation with all the electrons."}, "notes": ["A Bader charge is not an oxidation state: in a salt it's usually smaller, and in an alloy it also counts how the atoms share the space.", "Our own script averages the atoms' charges, and gives any maximum of the density on a bond between two like atoms of a non-metal or metalloid to those atoms.", "The values leave out spin–orbit coupling.", "The remaining notes are on the crystal's structure and ground state.", "Without spin–orbit coupling, the gap in r²SCAN+rVV10 of a compound of Pb, Bi or Po can be far wider than the real one, as it is in PbTe and Bi₂Te₃.", "With spin–orbit coupling a gap in r²SCAN+rVV10 is usually too narrow, so it needn't be nearer the real one than the gap without."], "caution": "The crystal's structure or ground state is in some doubt; see the notes after the results.", "values": {"mean_charges_e": {"Na": 0.88, "Bi": 1.74, "Cl": -0.66}, "mean_basin_volumes_Å3": {"Na": 9.2, "Bi": 20.5, "Cl": 35.6}}, "structure": {"cell": {"a": 7.642, "b": 16.182, "c": 6.998, "beta": 124.63}, "sites": [["Na", "4e", 0, 0.0623, 0.25], ["Bi", "4e", 0, 0.8209, 0.25], ["Cl", "8f", 0.2337, 0.0666, 0.7352], ["Cl", "8f", 0.2361, 0.187, 0.2228]], "relaxed_in": "r²SCAN+rVV10", "starting_structure": "a calculated one from the Alexandria database"}, "ground_state": {"method": "r²SCAN+rVV10", "program": "our DFT code", "energy_above_hull_meV_per_atom": 24, "magnetic_order": "none"}, "notes_on_the_results": {"notes": ["The basins leave out 3% of the cell, where the density is under 0.001 electrons per bohr³.", "The remaining notes are on the crystal's structure and ground state.", "The crystal lies 24 meV per atom above another structure of this formula, one from our own calculations in space group P-1."]}, "run_times": {"this_property": ["Our DFT code, r²SCAN+rVV10 single point with Bader charges (12 atoms, 120 k-points): 11 s on 16 vCPUs (Intel Xeon)."]}}